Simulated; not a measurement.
{"title": "Selective deposition: a molecule's loss from a full layer of IMe [1,3-dimethylimidazol-2-ylidene] on bare Ru(0001), by H₂O [water]", "notation": "A star marks what is bound to the surface. Where an atom or a bond is called the face's, it may be the layer's.", "scope": "Only a few sorts of loss were searched, and “the by-product” is whatever leaves the layer. The co-reactant has to react within the layer. Any that splits elsewhere on the metal and diffuses in is left out. No other isomer of what leaves was searched.", "series": [{"series": "Selective deposition: a molecule's loss from a layer of IMe [1,3-dimethylimidazol-2-ylidene] on each surface, by H₂O [water]", "what_changes": "the surface"}, {"series": "Selective deposition: a molecule's loss from a layer of each inhibitor on bare Ru(0001), by H₂O [water]", "what_changes": "the inhibitor"}, {"series": "Selective deposition: a molecule's loss from a layer of IMe [1,3-dimethylimidazol-2-ylidene] on bare Ru(0001), by each co-reactant", "what_changes": "the co-reactant"}], "method": {"slab": "The slab was cut from the bulk crystal, with 4 atomic layers. The lowest 2 are held at the bulk's places. Its pattern was then repeated in a wider cell. It carries a layer of C₅H₇N₂ from IMe, held by C–Ru bonds (IMe → C₅H₇N₂* + ½ H₂), with 6 in the cell, or 3.8 per nm². Learned potentials proposed that packing, and it's full by our own criterion. For each sort of loss up to three molecules were tried, from the half that the potential finds better held (or the nearest pairs, for a disulfide), and the easiest is given. A weaker one may go sooner, and the last ones later. For this record DFT relaxed all but the 50 held atoms of the slab's 184 (Ru₁₀₀C₃₀H₄₂N₁₂), in a periodic cell of 13.49 by 13.49 Å at 120° (1.57 nm²) that is 27.5 Å high.", "dft": "Plane-wave PAW DFT, with a cutoff of 540 eV (around which the plane waves fade out), a 2×2 mesh of k-points shifted from Γ by 0.5 and 0.5 of a step, Gaussian smearing of 0.2 eV and a dipole correction. Each gas is one molecule in a box, at the same cutoff. Structures were converged on r²SCAN+rVV10's own forces, to 0.03 eV/Å unless a doubt says otherwise, by our optimiser, in which a learned potential only chooses the next point. Each energy is then a single point with a search for lower electronic states, magnetic ones included. The values in optB88-vdW, rev-vdW-DF2 and RPBE are such single points on r²SCAN+rVV10's structures, and not those methods' own minima or saddles. RPBE has no dispersion term, so can put a state that dispersion binds, as it does a large adsorbed molecule, far too high.", "search_for_poses": "The bound state is the lowest unreacted one that the searches for reactions met, so only places near the reacting sites were tried.", "search_for_reactions": "The sorts of reaction were chosen by rule, from the molecule's groups and the face's sites. Each was searched with the potential PET-MAD (PET-MAD-S 1.6, learned from r²SCAN without spin), with D3(BJ) added, from many docked starts at a few sites of each kind, by climbing from half-made bonds and by driving them. DFT followed the likeliest paths of the likeliest sorts, going by their tops and by how firmly their products are held. A product is its own path's, and a lower one may lie at another site. A saddle has a negative curvature in DFT, and was followed down on both sides. No barrier was searched for between the gas, the bound state and a path's own start. A lower path, or another reaction altogether, may exist.", "warnings": "The optimiser's points go through the program's interface for dynamics, which can warn of a trajectory's energy whenever the search jumps to an unrelated structure. A real change of electronic state at a given structure shows against its single point, and is then listed as a doubt.", "states": "All of these are r²SCAN+rVV10's, unless a key names another method. An atom's number is its place in the cell, and a bonded neighbour is any atom within about 1.3 times the sum of the covalent radii, which at a saddle can be a mere contact. Energies count from the surface before the step, with any arriving gas far away. An imaginary wavenumber is from DFT's curvature along a direction that the optimiser's model gave, so its size is a lower limit. Where a molecule has no bound empty level, its LUMO is a state of its box. The dipole is the whole cell's, and is positive where its positive end is on top. Lists of vibrations hold the other atoms still, and so can give a smaller imaginary one. Positions are those of the molecule and the atoms that hold it, with the vacuum along +z."}, "known_errors": ["This method's transition states missed our check against measurements: r²SCAN+rVV10 put 18 of 19, mostly of small molecules on silicon and metals, lower against the gas than experiments do, and was off by 0.38 eV on average (76% of their mean size, or 3.7 decades in a rate at 250 °C), and rev-vdW-DF2 by 0.30 eV (59%). A second check judged r²SCAN+rVV10's mean errors by pass marks that we fixed beforehand. Its measurements are mostly of small molecules, and its desorptions mostly of weakly bound ones, near 200 K. The 55 free-energy barriers to desorption from metals were 22% off, mostly too high, which passes, but is no better than guessing one value for all (rev-vdW-DF2 was 30% off, mostly too low, and misses). Without Au and Ag r²SCAN+rVV10's error is 32%, which would miss. The 31 on bare oxides and graphite were 18% off, which passes (rev-vdW-DF2 was 29% off, and misses). The 20 prefactors of desorption were 1.5 decades off, mostly too high, which only just passes, but is no better than guessing one value for all. The 16 free-energy barriers to a first reaction on metals were 26% off, mostly too low, which misses (rev-vdW-DF2 was 26% off, mostly too low, and misses). The 14 free-energy barriers to a layer's decomposition on metals were 51% off, mostly too high, which misses, and is no better than guessing one value for all (rev-vdW-DF2 was 50% off, and misses). The worst was four times too high, in a perfect layer that left its fragments no free site, and 3 more layers gave no value. The 10 chances that a precursor reacts at a collision were 4.2 decades off, too high in 8, which misses, and is no better than guessing one value for all (rev-vdW-DF2 was 4.0 decades off, too high in 8, and misses). About half of those references are our estimates from the dose that saturates a face, whereas the calculation is for its best site. The 12 chances that H₂ or CH₄ reacts at a collision with a metal were 1.6 decades off, too high in 12, which passes (rev-vdW-DF2 was 1.0 decades off, too high in 10, and passes). The 43 full layers' densities were 27% off, which misses. On metals the outcome was right for 42 of 43 molecules that react on heating, and 18 of 27 that leave whole, which misses. Another 5 of its slowest cases hadn't ended. No rate was checked for a precursor of Mo, Ru or Hf, on a native oxide, or for any precursor on a layer.", "Outside the rates, energies are electronic ones, extrapolated to no smearing, with no zero-point, thermal or entropy terms and no spin–orbit coupling. They hold for this slab and coverage, and the slab's size wasn't varied for this case.", "The layer is one small, perfect patch, and its neighbours' rearranging adds noise to every energy. A molecule beside a gap, a step or an earlier loss may go much sooner. One that has made further bonds to the face or to its neighbours, which this layer leaves out, may go much later.", "These are calculated steps on ideal slabs, and no forecast of whether or where a film grows, even where the methods agree. A rule that we built on such steps called 22 of 50 published cases of selective deposition rightly (44%), where always saying “no selectivity” gets 25."], "doubts": ["Some of these results are doubtful; see the notes after them."], "binding": {"value": {"quantity": "adsorption energy, which is negative where it binds. With its sign turned it's the barrier to desorption, if none lies in the way of adsorption", "eV": {"r²SCAN+rVV10": -0.53, "optB88-vdW": -0.49, "rev-vdW-DF2": -0.44, "RPBE": -0.06}, "agreement": "The slab's 3 methods with dispersion agree on the sign, and span 0.09 eV, or 17% of r²SCAN+rVV10's value. RPBE, without dispersion, has the same sign as r²SCAN+rVV10."}, "held_by": "no bond or hydrogen bond, going by distances", "shortest_distances_Å": {"its H to the face's C": 2.31}, "states": {"the surface alone": {"bonded_neighbours_Å": {"C131": "H138 1.08, C132 1.35, N130 1.38", "C145": "H152 1.08, C146 1.35, N144 1.37"}, "bader_charges_e": {"C131": 0.39, "C145": 0.41}, "work_function_eV": 1.95, "dipole_e_Å": 2.77}, "the free molecule": {"bonded_neighbours_Å": {"O185": "H186 0.96, H187 0.96", "H186": "O185 0.96", "H187": "O185 0.96"}, "bader_charges_e": {"O185": -1.13, "H186": 0.57, "H187": 0.57}, "homo_lumo_gap_eV": {"r²SCAN+rVV10": 7.22}}, "the bound molecule": {"bonded_neighbours_Å": {"C131": "H138 1.08, C132 1.36, N130 1.38", "C145": "H152 1.08, C146 1.35, N144 1.37", "O185": "H187 0.97, H186 0.97", "H186": "O185 0.97", "H187": "O185 0.97"}, "bader_charges_e": {"C131": 0.37, "C145": 0.4, "O185": -1.19, "H186": 0.57, "H187": 0.57, "sum over the atoms from the gas": -0.05}, "work_function_eV": 2.26, "dipole_e_Å": 2.5}}, "vibrations": {"method": "r²SCAN+rVV10, harmonic, with imaginary wavenumbers written as negative", "moving_atoms": "H2O", "zero_point_energy_less_the_reactants_eV": 0.07, "wavenumbers_per_cm": [3742, 3661, 1610, 475, 433, 285, 137, 100, 91]}, "positions_Å": "N130 8.68 8.71 15.06; C131 8.57 8.88 16.43; C132 8.91 10.17 16.69; H138 8.28 8.08 17.08; N144 2.53 11.08 15.06; C145 2.81 10.86 16.39; C146 2.47 9.58 16.65; H152 3.21 11.64 17.01; O185 5.69 9.88 17.49; H186 6.48 9.73 16.95; H187 4.96 9.88 16.85"}, "reactions": [{"sort": "the group's replacement by the co-reactant", "equation": "C₅H₇N₂* + H₂O → IMe + OH* (path 1 of 2)", "reacting_bonds": {"where_the_path's_search_began": "at a Ru atom bonded to one C and nine Ru, for the second molecule that was tried", "bonds_to_form": ["H186–C129"], "bonds_to_break": ["O185–H186"], "pairs_that_the_search_drew_together": ["O185–Ru91"], "bonds_free_to_break_or_stay": ["C129–Ru91", "C135–Ru100"]}, "outcome": "One saddle was found on the path.", "doubts": ["Some of these results are doubtful; see the notes after them."], "values": [{"quantity": "barrier, from the bound molecule to the highest saddle", "eV": {"r²SCAN+rVV10": 1.56, "optB88-vdW": 1.75, "rev-vdW-DF2": 1.66, "RPBE": 2.2}, "agreement": "The slab's 3 methods with dispersion span 0.19 eV, or 12% of r²SCAN+rVV10's value."}, {"quantity": "energy of the highest saddle, from the reactants apart", "eV": {"r²SCAN+rVV10": 1.03, "optB88-vdW": 1.26, "rev-vdW-DF2": 1.21, "RPBE": 2.14}, "agreement": "The slab's 3 methods with dispersion agree on the sign, and span 0.23 eV, or 22% of r²SCAN+rVV10's value. RPBE, without dispersion, has the same sign as r²SCAN+rVV10."}, {"quantity": "reaction energy with all the products on the surface, from the reactants apart", "eV": {"r²SCAN+rVV10": 0.34, "optB88-vdW": 0.53, "rev-vdW-DF2": 0.58, "RPBE": 1.44}, "agreement": "The slab's 3 methods with dispersion agree on the sign, and span 0.24 eV, or 71% of r²SCAN+rVV10's value. RPBE, without dispersion, has the same sign as r²SCAN+rVV10."}, {"quantity": "reaction energy with the by-product in the gas, from the reactants apart", "eV": {"r²SCAN+rVV10": 1.43, "optB88-vdW": 1.29, "rev-vdW-DF2": 1.29, "RPBE": -0.67}, "agreement": "The slab's 3 methods with dispersion agree on the sign, and span 0.14 eV, or 10% of r²SCAN+rVV10's value. RPBE, without dispersion, has the opposite sign to r²SCAN+rVV10."}, {"quantity": "desorption energy of the by-product, which includes the surface's relaxation afterwards, with no barrier searched for", "eV": {"r²SCAN+rVV10": 1.09, "optB88-vdW": 0.77, "rev-vdW-DF2": 0.71, "RPBE": -2.11}, "agreement": "The slab's 3 methods with dispersion agree on the sign, and span 0.38 eV, or 35% of r²SCAN+rVV10's value. RPBE, without dispersion, has the opposite sign to r²SCAN+rVV10."}], "states": [{"state": "the path's start", "is": "a minimum", "energy_eV": 0.49, "lengths_Å": {"H186–C129": 1.91, "O185–H186": 0.97, "O185–Ru91": 3.39, "C129–Ru91": 2.14, "C135–Ru100": 2.05}, "bonded_neighbours_Å": {"Ru91": "C129 2.14, 9 Ru at 2.59 to 2.77", "Ru100": "C135 2.05, 9 Ru at 2.64 to 2.77", "C129": "H136 1.09, H137 1.10, N130 1.45, Ru91 2.14", "C135": "N130 1.36, N133 1.38, Ru100 2.05", "O185": "H186 0.97, H187 0.98, Ru87 2.23", "H186": "O185 0.97"}, "bader_charges_e": {"Ru91": 0.12, "Ru100": 0.12, "C129": 0.17, "C135": 0.79, "O185": -1.19, "H186": 0.6, "sum over the atoms from the gas": 0.0}, "work_function_eV": 1.88, "dipole_e_Å": 2.83, "other_bonds_since_the_reactants": "Ru87–O185 formed"}, {"state": "the saddle", "is": "a saddle", "energy_eV": 1.03, "lengths_Å": {"H186–C129": 1.34, "O185–H186": 1.25, "O185–Ru91": 3.11, "C129–Ru91": 2.38, "C135–Ru100": 2.06}, "angles_deg": {"O185–H186–C129": 149, "Ru91–C129–H186": 71}, "imaginary_wavenumber_per_cm": 1240, "bonded_neighbours_Å": {"Ru91": "C129 2.38, 9 Ru at 2.57 to 2.76", "Ru100": "C135 2.06, 9 Ru at 2.67 to 2.77", "C129": "H137 1.09, H136 1.11, H186 1.34, N130 1.43, Ru91 2.38", "C135": "N130 1.38, N133 1.38, Ru100 2.06", "O185": "H187 0.96, H186 1.25, Ru87 2.10", "H186": "O185 1.25, C129 1.34"}, "bader_charges_e": {"Ru91": 0.09, "Ru100": 0.11, "C129": 0.03, "C135": 0.73, "O185": -1.15, "H186": 0.45}, "work_function_eV": 1.91, "dipole_e_Å": 2.79, "other_bonds_since_the_reactants": "Ru87–O185 formed"}, {"state": "the path's end", "is": "a minimum", "energy_eV": 0.34, "lengths_Å": {"H186–C129": 1.11, "O185–H186": 2.41, "O185–Ru91": 3.13, "C129–Ru91": 2.62, "C135–Ru100": 2.07}, "bonded_neighbours_Å": {"Ru91": "9 Ru at 2.55 to 2.75", "Ru100": "C135 2.07, 9 Ru at 2.67 to 2.77", "C129": "H137 1.09, H136 1.09, H186 1.11, N130 1.43", "C135": "N130 1.38, N133 1.39, Ru100 2.07", "O185": "H187 0.96, Ru87 2.01", "H186": "C129 1.11"}, "bader_charges_e": {"Ru91": 0.02, "Ru100": 0.1, "C129": 0.36, "C135": 0.73, "O185": -1.11, "H186": 0.03}, "work_function_eV": 1.89, "dipole_e_Å": 2.81, "other_bonds_since_the_reactants": "Ru87–O185 formed"}, {"state": "the surface after the step", "is": "a minimum", "lengths_Å": {"O185–Ru91": 2.19}, "bonded_neighbours_Å": {"Ru91": "O185 2.19, 9 Ru at 2.56 to 2.74", "Ru100": "9 Ru at 2.54 to 2.70", "O185": "H187 0.96, Ru91 2.19, Ru87 2.19, Ru86 2.22"}, "bader_charges_e": {"Ru91": 0.14, "Ru100": -0.04, "O185": -1.16}, "work_function_eV": 2.1, "dipole_e_Å": 2.64, "other_bonds_since_the_reactants": "Ru86–O185 and Ru87–O185 formed, and Ru94–C115 and Ru94–H123 parted"}, {"state": "the leaving gas", "is": "a molecule of C₅H₈N₂", "lengths_Å": {"H186–C129": 1.09}, "bonded_neighbours_Å": {"C129": "H137 1.09, H186 1.09, H136 1.09, N130 1.45", "C135": "N130 1.36, N133 1.36", "H186": "C129 1.09"}, "bader_charges_e": {"C129": 0.41, "C135": 0.79, "H186": 0.01}, "homo_lumo_gap_eV": {"r²SCAN+rVV10": 4.91}}], "vibrations_at_its_top": {"method": "r²SCAN+rVV10, harmonic, with imaginary wavenumbers written as negative", "moving_atoms": "C5H10N3O", "zero_point_energy_less_the_reactants_eV": -0.05, "wavenumbers_per_cm": [3796, 3270, 3248, 3118, 3066, 3030, 2966, 2962, 2708, 1616, 1586, 1471, 1469, 1440, 1431, 1413, 1408, 1370, 1314, 1274, 1270, 1228, 1164, 1145, 1137, 1097, 1074, 1065, 1064, 1033, 1021, 1009, 809, 786, 690, 682, 663, 644, 618, 584, 545, 524, 466, 428, 386, 333, 315, 275, 257, 245, 214, 203, 183, 148, 106, 86, -1243]}, "positions_Å": {"the saddle": "Ru87 6.77 5.46 12.31; Ru91 8.13 7.79 12.31; Ru100 9.43 10.15 12.44; C129 8.62 7.64 14.63; N130 8.71 8.96 15.18; C131 8.58 9.21 16.53; C132 8.91 10.51 16.71; N133 9.24 11.02 15.47; C134 9.73 12.36 15.31; C135 9.12 10.06 14.48; H136 9.52 7.49 13.99; H137 8.79 6.93 15.44; H138 8.27 8.45 17.22; H139 8.94 11.12 17.60; H140 10.04 12.73 16.29; H141 10.60 12.36 14.64; H142 8.98 13.01 14.87; O185 7.02 5.74 14.37; H186 7.55 6.87 14.36; H187 6.13 5.86 14.72", "the surface after the step": "Ru86 9.41 5.46 12.31; Ru87 6.76 5.45 12.29; Ru91 8.10 7.79 12.31; Ru100 9.44 10.14 12.28; O185 8.05 6.26 13.87; H187 8.10 6.28 14.84"}, "notes_on_the_results": {"doubts": ["The path's start lies 0.49 eV above the reactants apart. No path up to it was converged, so a higher saddle may lie there."]}}, {"sort": "the group's replacement by the co-reactant", "equation": "C₅H₇N₂* + H₂O → IMe + OH* (path 2 of 2)", "reacting_bonds": {"where_the_path's_search_began": "at a Ru atom bonded to nine Ru, for the second molecule that was tried", "bonds_to_form": ["H186–C129"], "bonds_to_break": ["O185–H186"], "pairs_that_the_search_drew_together": ["O185–Ru86"], "bonds_free_to_break_or_stay": ["C129–Ru91", "C135–Ru100"]}, "outcome": "Two saddles were found on the path. The product has a lower form, which a learned potential found and DFT relaxed, and the way to it wasn't calculated.", "values": [{"quantity": "barrier, from the bound molecule to the highest saddle", "eV": {"r²SCAN+rVV10": 1.28, "optB88-vdW": 1.47, "rev-vdW-DF2": 1.38, "RPBE": 2.03}, "agreement": "The slab's 3 methods with dispersion span 0.19 eV, or 15% of r²SCAN+rVV10's value."}, {"quantity": "energy of the highest saddle, from the reactants apart", "eV": {"r²SCAN+rVV10": 0.75, "optB88-vdW": 0.97, "rev-vdW-DF2": 0.93, "RPBE": 1.97}, "agreement": "The slab's 3 methods with dispersion agree on the sign, and span 0.22 eV, or 29% of r²SCAN+rVV10's value. RPBE, without dispersion, has the same sign as r²SCAN+rVV10."}, {"quantity": "reaction energy with all the products on the surface, from the reactants apart", "eV": {"r²SCAN+rVV10": 0.18, "optB88-vdW": 0.34, "rev-vdW-DF2": 0.39, "RPBE": 1.19}, "agreement": "The slab's 3 methods with dispersion agree on the sign, and span 0.21 eV, or 117% of r²SCAN+rVV10's value. RPBE, without dispersion, has the same sign as r²SCAN+rVV10."}, {"quantity": "reaction energy with the by-product in the gas, from the reactants apart", "eV": {"r²SCAN+rVV10": 2.08, "optB88-vdW": 1.95, "rev-vdW-DF2": 1.93, "RPBE": 0.04}, "agreement": "The slab's 3 methods with dispersion agree on the sign, and span 0.15 eV, or 7% of r²SCAN+rVV10's value. RPBE, without dispersion, has the same sign as r²SCAN+rVV10."}, {"quantity": "the same, with the product in its settled form", "eV": {"r²SCAN+rVV10": 1.43, "optB88-vdW": 1.28, "rev-vdW-DF2": 1.29, "RPBE": -0.69}, "agreement": "The slab's 3 methods with dispersion agree on the sign, and span 0.15 eV, or 10% of r²SCAN+rVV10's value. RPBE, without dispersion, has the opposite sign to r²SCAN+rVV10."}, {"quantity": "desorption energy of the by-product, which includes the surface's relaxation afterwards, with no barrier searched for", "eV": {"r²SCAN+rVV10": 1.9, "optB88-vdW": 1.61, "rev-vdW-DF2": 1.54, "RPBE": -1.15}, "agreement": "The slab's 3 methods with dispersion agree on the sign, and span 0.36 eV, or 19% of r²SCAN+rVV10's value. RPBE, without dispersion, has the opposite sign to r²SCAN+rVV10."}], "notes": ["Where two minima follow each other on the path, the saddle between them wasn't located. They can differ in conformation or in bonding."], "states": [{"state": "saddle 1", "is": "a saddle", "energy_eV": 0.75, "lengths_Å": {"H186–C129": 2.87, "O185–H186": 1.4, "O185–Ru86": 2.17, "C129–Ru91": 2.12, "C135–Ru100": 2.06}, "angles_deg": {"O185–H186–C129": 75, "Ru91–C129–H186": 73}, "imaginary_wavenumber_per_cm": 854, "bonded_neighbours_Å": {"Ru86": "O185 2.17, 9 Ru at 2.58 to 2.74", "Ru91": "C129 2.12, 9 Ru at 2.58 to 2.76", "Ru100": "C135 2.06, 9 Ru at 2.65 to 2.77", "C129": "H136 1.09, H137 1.09, N130 1.45, Ru91 2.12", "C135": "N130 1.36, N133 1.38, Ru100 2.06", "O185": "H187 0.96, Ru86 2.17", "H186": "Ru87 1.78"}, "bader_charges_e": {"Ru86": 0.23, "Ru91": 0.14, "Ru100": 0.12, "C129": 0.18, "C135": 0.77, "O185": -1.1, "H186": 0.13}, "work_function_eV": 1.99, "dipole_e_Å": 2.73, "other_bonds_since_the_reactants": "Ru87–H186 formed"}, {"state": "the path's end", "is": "a minimum", "energy_eV": 0.18, "lengths_Å": {"H186–C129": 1.13, "O185–H186": 3.38, "O185–Ru86": 2.09, "C129–Ru91": 2.54, "C135–Ru100": 2.07}, "bonded_neighbours_Å": {"Ru86": "O185 2.09, 9 Ru at 2.53 to 2.75", "Ru91": "H186 1.99, C129 2.54, 9 Ru at 2.56 to 2.74", "Ru100": "C135 2.07, 9 Ru at 2.67 to 2.77", "C129": "H137 1.09, H136 1.10, H186 1.13, N130 1.43, Ru91 2.54", "C135": "N133 1.39, N130 1.39, Ru100 2.07", "O185": "H187 0.97, Ru86 2.09, Ru82 2.26", "H186": "C129 1.13, Ru91 1.99"}, "bader_charges_e": {"Ru86": 0.21, "Ru91": 0.0, "Ru100": 0.1, "C129": 0.31, "C135": 0.72, "O185": -1.1, "H186": 0.04}, "work_function_eV": 1.88, "dipole_e_Å": 2.82, "other_bonds_since_the_reactants": "Ru82–O185 and Ru91–H186 formed"}, {"state": "the surface after the step", "is": "a minimum", "lengths_Å": {"O185–Ru86": 2.07}, "bonded_neighbours_Å": {"Ru86": "O185 2.07, 9 Ru at 2.55 to 2.78", "Ru91": "9 Ru at 2.57 to 2.73", "Ru100": "9 Ru at 2.55 to 2.71", "O185": "H187 0.97, Ru86 2.07, Ru82 2.27"}, "bader_charges_e": {"Ru86": 0.22, "Ru91": -0.08, "Ru100": -0.06, "O185": -1.1}, "work_function_eV": 2.18, "dipole_e_Å": 2.57, "other_bonds_since_the_reactants": "Ru82–O185 formed"}, {"state": "the settled product", "bonded_neighbours_Å": {"Ru86": "O185 2.22, 9 Ru at 2.58 to 2.75", "Ru91": "O185 2.19, 9 Ru at 2.56 to 2.74", "Ru100": "9 Ru at 2.54 to 2.70", "O185": "H187 0.96, Ru87 2.19, Ru91 2.19, Ru86 2.22"}, "bader_charges_e": {"Ru86": 0.17, "Ru91": 0.14, "Ru100": -0.04, "O185": -1.16}, "work_function_eV": 2.1, "dipole_e_Å": 2.64}]}], "notes_on_the_results": {"doubts": ["The layer is crowded, in that its weakest molecule gains 1.6 eV less than a lone one in r²SCAN+rVV10. Any one molecule's loss can relieve that, so a fast loss may only thin the layer."]}, "run_times": ["r²SCAN+rVV10 relaxation, with the learned potential PET-MAD choosing the steps, 8 runs (172 to 187 atoms): 180 to 1,578 s each on 16 vCPUs (AMD EPYC, Intel Xeon).", "r²SCAN+rVV10 single point, with a search for lower electronic states, 17 runs (172 to 187 atoms): 2,240 to 7,318 s each on 16 vCPUs (AMD EPYC, Intel Xeon).", "r²SCAN+rVV10 relaxation of a molecule in the DFT code, with the learned potential PET-MAD choosing the steps, 3 runs (3 to 15 atoms): 14 to 96 s each on 8 vCPUs (AMD EPYC, Intel Xeon).", "r²SCAN+rVV10 single point of a molecule in the DFT code, with a search for lower electronic states, 3 runs (3 to 15 atoms): 15 to 114 s each on 8 vCPUs (AMD EPYC, Intel Xeon).", "search for the step's paths with the learned potential PET-MAD and D3(BJ) (187 atoms): 2,219 s on 32 vCPUs (Intel Xeon).", "r²SCAN+rVV10 search for saddles and their ends in the DFT code, with the learned potential PET-MAD choosing the steps, 2 runs (187 atoms): 2,720 to 7,510 s each on 16 vCPUs (Intel Xeon).", "anneals by molecular dynamics, and relaxations with a learned potential, and not DFT, 2 runs (172 atoms): 59 to 96 s each on one shared H100.", "rev-vdW-DF2 single point, with a search for lower electronic states, 2 runs (172 to 184 atoms): 1,868 to 2,353 s each on 16 vCPUs (Intel Xeon).", "optB88-vdW single point, with a search for lower electronic states, 2 runs (172 to 184 atoms): 1,406 to 2,516 s each on 16 vCPUs (Intel Xeon).", "RPBE single point, with a search for lower electronic states, 2 runs (172 to 184 atoms): 1,205 to 1,833 s each on 16 vCPUs (Intel Xeon).", "rev-vdW-DF2 single point of a molecule in the DFT code, with a search for lower electronic states, 3 runs (3 to 15 atoms): 9 to 34 s each on 8 vCPUs (AMD EPYC).", "optB88-vdW single point of a molecule in the DFT code, with a search for lower electronic states, 3 runs (3 to 15 atoms): 16 to 56 s each on 8 vCPUs (AMD EPYC, Intel Xeon).", "RPBE single point of a molecule in the DFT code, with a search for lower electronic states, 3 runs (3 to 15 atoms): 6 to 33 s each on 8 vCPUs (AMD EPYC, Intel Xeon).", "rev-vdW-DF2 single points on 5 structures in the DFT code, with a search for lower electronic states (187 atoms): 8,916 s on 16 vCPUs (Intel Xeon).", "optB88-vdW single points on 5 structures in the DFT code, with a search for lower electronic states (187 atoms): 7,349 s on 16 vCPUs (Intel Xeon).", "RPBE single points on 5 structures in the DFT code, with a search for lower electronic states (187 atoms): 6,590 s on 16 vCPUs (AMD EPYC).", "rev-vdW-DF2 single points on 4 structures in the DFT code, with a search for lower electronic states (187 atoms): 4,151 s on 16 vCPUs (Intel Xeon).", "optB88-vdW single points on 4 structures in the DFT code, with a search for lower electronic states (187 atoms): 5,764 s on 16 vCPUs (Intel Xeon).", "RPBE single points on 4 structures in the DFT code, with a search for lower electronic states (187 atoms): 6,507 s on 16 vCPUs (Intel Xeon).", "r²SCAN+rVV10 force constants by finite differences in the DFT code, 12 runs (172 to 187 atoms): 2,263 to 14,544 s each on 16 vCPUs (AMD EPYC, Intel Xeon).", "r²SCAN+rVV10 force constants by finite differences in the DFT code, 2 runs (3 to 15 atoms): 57 to 1,436 s each on 8 vCPUs (AMD EPYC, Intel Xeon)."]}